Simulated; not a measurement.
{"formula": "Ga2GeTe", "space_group": "I-42d", "property": "point defect", "of": {"defect": "Te on Ga's site"}, "method": {"name": "r²SCAN+rVV10 supercell at one k-point, searched from several starting structures in PBEsol, corrected for its size, and set against HSE06's band edges", "program": "VASP 6.6.1, with our DFT code for the band edges and the permittivity, and pydefect 0.10.1 for the correction", "known_error": "This sort of defect wasn't checked systematically, but donors' levels deeper than 0.1 eV were 0.4 eV from measured ones on average, and anion vacancies' 0.6 eV; formation energies were 0.5 eV off for Schottky and Frenkel pairs, nearly all in halides, and a like calculation of neutral oxygen vacancies was 0.8 eV off."}, "notes": ["Charges from +3 to −1 were calculated, in a supercell of 48 atoms whose images lie 11.1 Å apart. There, at one mean-value k-point, away from Γ, VASP relaxed 17 defect structures with PBEsol, and then, with r²SCAN+rVV10, the best at each charge that the defect held. A relaxation stops, often at its first step in the second functional, once it is predicted to gain under 4 meV more in the first or 8 meV in the second, and that gain is counted. One that runs out of steps may have up to 50 meV left. The size correction (after Kumagai and Oba) uses a static permittivity of 15.7 to 16.3 by axis.", "Only the nearest neighbours are listed, so longer bonds may be left out.", "The remaining notes are on the crystal's structure and ground state.", "Without spin–orbit coupling, a narrow gap in r²SCAN+rVV10 of a compound of Sb, Te, Hg or Tl can be too wide as well as too narrow.", "With spin–orbit coupling a gap in r²SCAN+rVV10 is usually too narrow, so it needn't be nearer the real one than the gap without."], "caution": "Some of these results are doubtful; see the notes after them.", "structure": {"cell": {"a": 5.934, "c": 11.879}, "sites": [["Ga", "8d", 0.2056, 0.25, 0.125], ["Ge", "4a", 0, 0, 0], ["Te", "4b", 0, 0, 0.5]], "relaxed_in": "r²SCAN+rVV10", "starting_structure": "a calculated one from the Alexandria database"}, "values": {"host_band_gap_eV": 1.13, "stable_charges": [1, 0, -1], "transition_levels": [{"charges": "+1/0", "above_valence_band_eV": 0.17, "below_conduction_band_eV": 0.96}, {"charges": "0/-1", "above_valence_band_eV": 0.55, "below_conduction_band_eV": 0.58}], "formation_energy_with_fermi_level_at_valence_band_top_eV": {"+2": 2.59, "+1": 2.29, "0": 2.46, "-1": 3.01}, "formation_energy_with_fermi_level_in_mid_gap_eV": 2.44, "growth_for_these_energies": {"favours_the_defect": "most", "chemical_potentials_from_elements_at_0_K_eV": {"Te": -0.77, "Ga": -0.06}, "in_equilibrium_with": ["solid GaGeTe from the Materials Project", "solid GaTe from the Materials Project"]}, "opposite_growth": {"chemical_potentials_from_elements_at_0_K_eV": {"Te": -0.9, "Ga": 0.0}, "in_equilibrium_with": ["elemental Ga", "elemental Ge"], "adds_to_formation_energy_eV": 0.18}, "unpaired_electrons": {"+1": 0, "0": 1, "-1": 0}, "capture_of_a_carrier": {"charge_before": 0, "captures": "electron", "zero_phonon_line_eV": 0.58, "relaxation_energy_eV": 0.16, "mean_phonon_energy_meV": 16, "huang_rhys_factor": null, "classical_barrier_to_nonradiative_capture_eV": 0.27, "emission_peak_if_radiative_eV": 0.42, "emission_width_at_300_K_eV": 0.22}}, "ground_state": {"method": "r²SCAN+rVV10", "program": "our DFT code", "energy_above_hull_meV_per_atom": 0, "magnetic_order": "none"}, "notes_on_the_results": {"notes": ["Aligned by the mean electrostatic potential, HSE06's valence-band top lies 0.13 eV below r²SCAN+rVV10's, and its conduction-band bottom 0.23 eV above r²SCAN+rVV10's, whose gap is 0.77 eV with the supercell's settings. These values leave out spin–orbit coupling, which narrows the ground state's gap by 0.17 eV. Unless it is said below, a deep level stays put while those edges move, so its depth changes by that edge's shift.", "At a charge of +1, it has 2 Ge at 2.71 Å and 2 Te at 2.99 to 3.06 Å, where Ga had 2 Ge at 2.43 Å and 2 Te at 2.73 Å, and lies 0.4 Å off the site. At a charge of 0, with one unpaired electron and 65% of the atoms' spin on two Te, it has 2 Ge at 2.61 Å and 1 Te at 3.10 Å, where Ga had 2 Ge at 2.43 Å and 2 Te at 2.73 Å (of which 1 Te is now 3.63 Å away), and lies 1.0 Å off the site. At a charge of −1, it has 2 Ge at 2.60 Å, where Ga had 2 Ge at 2.43 Å and 2 Te at 2.73 Å (of which 2 Te are now 3.38 to 3.58 Å away), and lies 0.9 Å off the site, and one Te atom has moved 1.0 Å away from the defect's site.", "At a charge of 0 the defect can capture an electron from the conduction-band bottom, which frees 0.58 eV. The atoms then move, by 8.1 amu^½ Å in mass-weighted distance, and give 0.16 eV to phonons, so the emission peaks at 0.42 eV. By the forces that set off that motion, the phonons' mean energy is 16 meV, and so the Huang–Rhys factor is 9.9. That makes the band 0.12 eV wide at half its height in the cold, and 0.22 eV at 300 K. The two states' parabolas cross 0.27 eV up, which is the classical barrier to capture without light. Any error in HSE06's gap passes into these energies. Stiff modes rule the phonons' mean energy, and far softer ones the atoms' motion, so that Huang–Rhys factor can't be trusted. In our tests in GaN, this method's emission peaks were 0.15 to 0.9 eV too low.", "With the Fermi level at the valence-band top, the formation energy is 3.46 eV at a charge of +3. By these runs that charge is never stable, and in a larger cell the defect may not keep it."]}, "run_times": {"this_property": ["Our DFT code, r²SCAN single point, 2 runs (8 atoms): 12 s (75 k-points) and 16 s (200 k-points) on 4 vCPUs (Intel Xeon).", "Our DFT code, r²SCAN single point with band energies, 3 runs (8 atoms): from 6 s (5×5×5 k-mesh, bands at 4 k-points) to 23 s (147 k-points, bands at 3 k-points) on 4 vCPUs, summing to 51 s.", "Our DFT code, HSE06 single point with band energies (8 atoms, 75 k-points, bands at 3 k-points): 58 s on 16 vCPUs (AMD EPYC).", "Our DFT code, r²SCAN DFPT Γ-point phonons, permittivity and Born charges with their ground state (8 atoms, 200 k-points, further k-points of its own for the field's response): 3.3 min on 4 vCPUs (AMD EPYC 9R45).", "pydefect, finite-size charge corrections, 23 runs: 2 to 4 s each on 4 vCPUs (AMD EPYC), summing to 55 s.", "Its runs, timed or not, include those on the perfect crystal, and any on an element, but not those behind its hull of competing phases."]}}